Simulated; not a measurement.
{"formula": "La5SnBi4", "space_group": "I4/m", "property": "orbital make-up of the electronic states", "method": {"name": "r²SCAN+rVV10, with Löwdin's projections of the states", "program": "our DFT code", "known_error": "In our tests on 61 crystals, our DFT code and VASP agreed within 0.05 eV on a centre and 1 point on a share nine times in ten, but another choice of orbitals often changes a share by 10 to 60% of itself, and typically moves a centre by 0.1 eV, or by 0.3 for an early metal's d and 0.7 for a metal's p."}, "notes": ["Our DFT code projects the states on free atoms' orbitals, made orthogonal by Löwdin's method, and our own script averages over energy, so counts and shares are approximate.", "A shell's centre is the mean energy of the middle 80% of its filled states, over all its element's atoms, and its marks are the means around their 10% and 90% points. Its count includes its share of the bonds, so a formally empty shell has one too.", "Energies are from the Fermi level, and states are counted down to −12 eV, or −17 for La 5d, Sn 5s, Sn 5p, Bi 6s and Bi 6p. A shell may have gaps between its marks, so its centre is a mean and needn't be a level. Weight in a distant band can pull a mark far out, and the centre too.", "Densities of states are of both spins, and are converged to about 5%, except beside narrow peaks and in dips. Those at the Fermi level are averaged over about 0.1 eV, so beside a steep edge they take in its tail.", "The rest of the states lies in shells that aren't named, such as most elements' outer s, or in no orbital, as between the atoms. Most metals' empty p shells aren't projected on, so their neighbours' counts and shares take in part of that weight.", "The d shell of La is wide enough to take in part of the neighbours' states, so its weight in the filled states and at the Fermi level can be too high.", "The f shell of La is empty in the free atom, so its count is mixed in from other states, and its weight in the filled states and at the Fermi level depends much on the projection.", "These states are calculated without spin–orbit coupling, which would split Bi 6p and Sn 5p."], "values": {"filled_shells": {"La 5d": {"electrons_per_atom": 2.0, "centre_eV": null, "lower_mark_eV": null, "upper_mark_eV": -0.4}, "La 4f": {"electrons_per_atom": 0.1, "centre_eV": -0.88, "lower_mark_eV": -3.4, "upper_mark_eV": -0.1}, "Sn 5s": {"electrons_per_atom": 1.4, "centre_eV": -6.29, "lower_mark_eV": -6.5, "upper_mark_eV": -5.7}, "Sn 5p": {"electrons_per_atom": 3.0, "centre_eV": -0.76, "lower_mark_eV": -2.2, "upper_mark_eV": -0.2}, "Bi 6s": {"electrons_per_atom": 1.6, "centre_eV": -10.0, "lower_mark_eV": -10.2, "upper_mark_eV": -9.8}, "Bi 6p": {"electrons_per_atom": 3.7, "centre_eV": -1.49, "lower_mark_eV": -2.5, "upper_mark_eV": -0.7}}, "states_at_the_fermi_level_per_eV_per_atom": 0.49, "mean_states_per_eV_per_atom_in_ranges_from_the_fermi_level": {"−1.5 to 0 eV": 1.28, "−0.3 to 0 eV": 0.66, "0 to 0.3 eV": 0.29, "0 to 1.5 eV": 0.28}, "shares_at_the_fermi_level_percent": {"Sn 5p": 32, "La 5d": 31, "Bi 6p": 25, "La 4f": 9, "the rest": 3}, "states_at_the_fermi_level_per_eV_per_atom_of_its_element": {"La 5d": 0.3, "La 4f": 0.089, "Sn 5s": 0.005, "Sn 5p": 1.59, "Bi 6s": 0.003, "Bi 6p": 0.31}}, "structure": {"cell": {"a": 10.458, "c": 6.6}, "sites": [["La", "2a", 0, 0, 0], ["La", "8h", 0.201, 0.3997, 0], ["Sn", "2b", 0, 0, 0.5], ["Bi", "8h", 0.0988, 0.6996, 0]], "relaxed_in": "r²SCAN+rVV10", "starting_structure": "a calculated one from the Alexandria database"}, "ground_state": {"method": "r²SCAN+rVV10", "program": "our DFT code", "energy_above_hull_meV_per_atom": 59, "magnetic_order": "none"}, "notes_on_the_results": {"notes": ["Part of La 5d lies far down, among the s bands, which pull its lower mark down to −6.5 eV, and can pull its centre too, which comes out at −1.50 eV, so neither is given as a value.", "Within 1.5 eV of the Fermi level the density of states, per eV and atom and averaged over about 0.1 eV, is highest (2.40) at −1.40 eV. It stays above half of that from −1.53 to −0.83 eV, which reaches beyond those 1.5 eV. Within 1.5 eV of the Fermi level it is lowest (0.11) at +0.40 eV."]}, "run_times": {"this_property": ["Our DFT code, r²SCAN+rVV10 single point with density of states (10 atoms, 7×7×7 k-mesh, 12×12×12 k-mesh for the density of states): 41 s on 16 vCPUs (AMD EPYC)."]}}